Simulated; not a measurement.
{"formula": "CrCoRuGa", "space_group": "F-43m", "property": "magnetic moments under pressure", "method": {"name": "r²SCAN, from cells of slightly less and more volume with the shape and atoms relaxed, at 0 K", "program": "dft", "known_error": "In our tests of r²SCAN on three strongly magnetic metals, the net moment's fall with pressure was within 12% of the measured one in two of them, but three times too small in YFe₂, and in 29 crystals whose d ln m/d ln V was 1 or more, another meta-GGA found no magnetic order in half, and typically differed by a factor of two in the rest."}, "notes": ["The remaining notes are on the crystal's structure and ground state.", "r²SCAN puts the magnetic metals Cr, Fe and Co too low in energy beside many of their compounds, so one that has been made can seem unstable, most of all where that element is among its competing phases.", "r²SCAN can give a metal moments that are too large, or that the real one lacks, and can choose the wrong order."], "caution": "The crystal's structure or ground state is in some doubt; see the notes after the results.", "values": {"log_moment_slope_with_log_volume": 1.8, "hydrostatic_bulk_modulus_GPa": 200}, "structure": {"cell": {"a": 5.857}, "sites": [["Cr", "4a", 0, 0, 0], ["Co", "4c", 0.25, 0.25, 0.25], ["Ru", "4d", 0.75, 0.75, 0.75], ["Ga", "4b", 0.5, 0.5, 0.5]], "relaxed_in": "r²SCAN", "starting_structure": "a calculated one from the Open Quantum Materials Database"}, "ground_state": {"method": "r²SCAN", "program": "dft", "energy_above_hull_meV_per_atom": 36, "magnetic_order": "antiferromagnetic"}, "notes_on_the_results": {"notes": ["With 2% less and more volume (steps of 0.02 in ln V), and the shape and atoms relaxed, in the same magnetic order, the pressure changes by +4.22 and −3.80 GPa, which is a bulk modulus of 200 GPa.", "The integral of the spin density's size, which is 0.96 μB per atom, changes by −3.56% when squeezed and by +3.66% when stretched, so d ln m/d ln V is 1.80.", "The remaining notes are on the crystal's structure and ground state.", "In its magnetic order, a distortion shifts atoms by up to 0.02 Å, which is averaged out in the structure that is given."]}, "run_times": {"this_property": ["r²SCAN relaxation in a fixed cell, 5 runs (8 atoms, 864 k-points, spin-polarised): from 14 s (1 step) to 23 s (4 steps) on 16 vCPUs (AMD EPYC), summing to 90 s."]}}